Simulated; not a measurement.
{"formula": "TiSb(PO4)3", "space_group": "R3c", "property": "electric field gradients and quadrupole couplings", "method": {"name": "r²SCAN", "program": "dft", "known_error": "In our tests on 74 crystals, 83 quadrupole couplings of various elements lay typically 10% from the measured ones, and within 25% four times in five, though small ones can be far off."}, "notes": ["The gradients are for atoms at rest. Vzz is the tensor's principal value of largest size. A coupling is the size of eQVzz/h, for the isotope's tabulated quadrupole moment Q (Stone, IAEA, INDC(NDS)-0833, 2021). A site's number counts its element's sites in the structure's order.", "Spin–orbit coupling is left out, which can move the gradients at and beside Sb. In our tests it moved some heavy elements' by next to nothing, and Bi's in Bi₂Se₃ by over half.", "The remaining notes are on the crystal's structure and ground state.", "In a wide-gap oxide of Ti, V, Nb, Ta, Mo or W, the gap in r²SCAN is typically 0 to 15% below the measured edge of absorption, by our tests."], "structure": {"cell": {"a": 8.542, "c": 21.921}, "sites": [["Ti", "6a", 0, 0, 0.0019], ["Sb", "6a", 0, 0, 0.2169], ["P", "18b", 0.0498, 0.3804, 0.277], ["O", "18b", 0.0246, 0.1951, 0.555], ["O", "18b", 0.0323, 0.1926, 0.2715], ["O", "18b", 0.1679, 0.4568, 0.3351], ["O", "18b", 0.1623, 0.4682, 0.6204]], "relaxed_in": "r²SCAN", "starting_structure": "a calculated one from the Materials Project"}, "values": {"sites": {"Ti": {"Vzz_1e21_V_per_m2": 0.82, "asymmetry": 0.0, "isotope": "49Ti", "quadrupole_coupling_size_MHz": 4.9, "highest_NQR_line_MHz": 1.05}, "Sb": {"Vzz_1e21_V_per_m2": 0.78, "asymmetry": 0.0, "Vzz_axis": "along c", "isotope": "121Sb", "quadrupole_coupling_size_MHz": 10.3, "highest_NQR_line_MHz": 3.09}, "P": {"Vzz_1e21_V_per_m2": -2.45, "asymmetry": 0.55}, "O1": {"Vzz_1e21_V_per_m2": 9.86, "asymmetry": 0.08, "isotope": "17O", "quadrupole_coupling_size_MHz": 6.1, "highest_NQR_line_MHz": 1.83}, "O2": {"Vzz_1e21_V_per_m2": 13.9, "asymmetry": 0.26, "isotope": "17O", "quadrupole_coupling_size_MHz": 8.59, "highest_NQR_line_MHz": 2.55}, "O3": {"Vzz_1e21_V_per_m2": 13.8, "asymmetry": 0.2, "isotope": "17O", "quadrupole_coupling_size_MHz": 8.54, "highest_NQR_line_MHz": 2.54}, "O4": {"Vzz_1e21_V_per_m2": 9.73, "asymmetry": 0.07, "isotope": "17O", "quadrupole_coupling_size_MHz": 6.02, "highest_NQR_line_MHz": 1.81}}}, "ground_state": {"method": "r²SCAN", "program": "dft", "energy_above_hull_meV_per_atom": 0, "magnetic_order": "none"}, "notes_on_the_results": {"notes": ["By Löwdin's projections, Sb's p orbital along the axis of Vzz holds 0.55 electrons, and the two across it 0.55 each on average. These counts move charge from anions to cations, so they compare only between sites with like neighbours, and to about 0.03 electron. In our tests an imbalance of under 0.2 electron followed the gradient poorly."]}, "run_times": {"this_property": ["r²SCAN single point with electric field gradients (34 atoms, 108 k-points): 15 s on 16 vCPUs (AMD EPYC).", "r²SCAN single point (34 atoms, 108 k-points): 18 s on 16 vCPUs (AMD EPYC).", "Together these used 8.8 vCPU-minutes."]}}